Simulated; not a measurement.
{"step": "(CH3)3CNH2* → (CH3)3CNH* + H*", "covered_by": "NH*, 12 in the cell, or 10.7 a nm²", "face": "Mo(110)", "about": "Part of a network of reactions for the thermal atomic layer deposition of Mo on itself. The slab was cut from the crystal at rev-vdW-DF2's lattice (a = 3.149 Å), and is 6.7 Å thick, with its lowest 50% of atoms held. In rev-vdW-DF2's tests of this slab with Cl, CO and an adatom, a finer k-mesh than the energies' moved an energy of adsorption by up to 0.03 eV (1.5%), a wider cell (where the site was the same) by 0.02 eV (0.8%), and more held layers by 0.02 eV (0.9%), where the percentages are of those energies' mean size. ", "method": "Plane-wave PAW DFT in our DFT code. rev-vdW-DF2 made the structures and vibrations, from starts that learned potentials proposed, and r²SCAN+rVV10, optB88-vdW and RPBE are single points on those structures. optB88-vdW is close kin to rev-vdW-DF2, so their agreement shows little. RPBE has no dispersion, so it binds large fragments too weakly, to the slab and to each other. A star marks what is adsorbed. Energies are electronic, with no zero-point energy unless they say so. PET-MAD ran with D3 dispersion. The slab is Mo64, with its lowest 32 atoms held, in a cell of 1.12 nm² by 27.5 Å, with a dipole correction. Its k-mesh is 2×2 shifted for structures and 3×3 for energies, which are extrapolated from a Gaussian smearing of 0.2 eV. Each energy had a search for lower electronic states. rev-vdW-DF2's also tested for a magnet, and the other methods have spin only where it found one. In a bond or a structure the slab's atoms are marked (s) and the layer's (l), and z is from the slab's highest atom under the layer alone. Atoms count as bonded within 1.22 times the sum of their covalent radii plus 0.1 Å, and hollows of different stacking aren't told apart. Wavenumbers are with the slab held still, so by the reduced mass the stretch of a bond to one of its atoms is too low, by up to about half where that atom is much the lighter. The layer is held still too, so the stretch of a heavy atom's bond to one of its light atoms can be several times too low. The layer's copies are spectators, and whatever the equation names is added to them. Every structure has that same count, which stay whole on the slab but are arranged anew, and its energy is taken against the layer alone, as its own search arranged it, which needn't be the lowest way. What is added can squeeze the spectators into the rest of a small cell, which can cost more than on a wide face at this coverage. Only a metal atom that is added, bare or in a complex, may bond to spectators, and not if one of its ligands is their like. Any other bond to one counts as another species, and so as another step. Whether such a layer would form, or last at a process's temperature, isn't tested here. Each reactant and product is at its lowest found, in a cell of its own with the whole layer.", "the_layer_alone_in_rev-vdW-DF2": {"copies_by_their_bonds": {"N to 3 Mo": 8, "N to 4 Mo": 4}}, "search": "The learned potential PET-MAD began 18 scans and 40 guesses with the bonds half made, tried tops in 64 further arrangements of the spectators, and refined the lowest. DFT tried 3 of its lowest paths, and a lower one may exist. Moves between sites, of the spectators too, are taken to be faster than the step.", "known_errors": ["Against 15 barriers of small molecules on Ru, Rh, Ir and NiAl, derived from measurements (three are those of functionals that match molecular beams, one of them RPBE), the mean absolute error was 0.41 eV (46% of the mean size) in rev-vdW-DF2, 0.50 (55%) in r²SCAN+rVV10, 0.35 (39%) in optB88-vdW and 0.16 (18%) in RPBE. On average rev-vdW-DF2 put the 7 from the gas 0.56 eV (77%) too low, the 5 splittings on the surface 0.29 eV (31%) too low and the 3 recombinations 0.28 eV (22%) too high. In rev-vdW-DF2, 29 differences between them of over 0.2 eV (0.87 on average) were 58% off, and 86% had the right sign. So rev-vdW-DF2 missed our pass mark (0.2 eV and 25%, with differences under 50% off and 85% right in sign). RPBE met it. Trends between faces are barely tested. No measured case had a halogen, a precursor or a large ligand, or was on Mo or a silicide.", "That check is of clean faces. Among spectators only two values were checked, water's binding among O on Ru and CO's barrier to burning among O on Rh (with 0.44 of a layer, against the measured 0.5), and the mean absolute error was 0.18 eV (20% of the mean size) in rev-vdW-DF2, 0.33 (37%) in r²SCAN+rVV10, 0.18 (21%) in optB88-vdW and 0.27 (30%) in RPBE. These are too few for a pass.", "A lower arrangement may exist. A fragment that is no step's reactant has seldom had such a start.", "Of 161 random states and tops on covered faces, a search twice as long from another seed found one lower by over 0.1 eV for 29 (18%), by 1.12 eV at most, and only a higher one for 25. It found one for 1 of the 2 that had none.", "In 14 random cases with no spin in the narrower cells, VASP's r²SCAN+rVV10 gave the saddles' heights over their two ends within 0.008 eV of this program's on average (1.0% of their mean size), and 0.04 eV at worst."], "outcome": "The top is a saddle that was converged on DFT's forces, with a negative curvature along its mode. DFT relaxations from its two sides gave the structures before and after it. Those could stop at 0.05 eV/Å, so either may be a shelf and no true minimum.", "top_above_the_reactants_eV": {"covered": {"rev-vdW-DF2": 1.15, "r²SCAN+rVV10": 1.22, "optB88-vdW": 1.23, "RPBE": 1.35, "range": "0.20 eV, 16% of their mean size (0.08 eV without RPBE)"}, "clean": {"rev-vdW-DF2": 0.67, "r²SCAN+rVV10": 0.68, "optB88-vdW": 0.75, "RPBE": 0.92}}, "top_above_the_free_molecule_eV": {"covered": {"rev-vdW-DF2": 0.53, "r²SCAN+rVV10": 0.46, "optB88-vdW": 0.48, "RPBE": 1.8, "range": "1.34 eV, 164% of their mean size (0.07 eV without RPBE)", "signs": "agree"}, "clean": {"rev-vdW-DF2": -0.67, "r²SCAN+rVV10": -0.81, "optB88-vdW": -0.65, "RPBE": 0.56}}, "rise_of_the_top_from_the_clean_face_eV": {"rev-vdW-DF2": 1.19, "r²SCAN+rVV10": 1.26, "optB88-vdW": 1.13, "RPBE": 1.25, "range": "0.13 eV, 11% of their mean size (0.13 eV without RPBE)", "signs": "agree"}, "rates": {"about": "By transition-state theory, at kT/h over the highest in free energy of the top and the two sides, with no tunnelling, diffusion or count of equivalent paths. Where two fragments meet, a constant is per site, and is to be multiplied by both coverages. The adsorbate's atoms vibrate harmonically on a rigid slab, with imaginary modes and those under 50 cm⁻¹ raised to that, which understates the entropy of what is loosely bound. They leave out the layer's own vibrations and the entropy of its arrangements. The products apart have no energy here, so no rise to them is counted.", "°C": [200, 300, 400], "forward": {"rev-vdW-DF2_zero_point_change_to_the_top_eV": -0.21, "rev-vdW-DF2_prefactor_over_the_top_at_300_°C_per_s": "7.2e+12", "log10_rate_constant_per_s": {"rev-vdW-DF2": [2.8, 4.6, 5.9], "r²SCAN+rVV10": [2.1, 4.0, 5.4], "optB88-vdW": [1.9, 3.9, 5.3], "RPBE": [0.6, 2.8, 4.4], "range": [2.2, 1.8, 1.5], "range_without_RPBE": [0.9, 0.7, 0.6]}}, "from_the_gas": {"about": "Of an ideal gas that is trapped at every collision, and then either leaves or takes this step, on 15 sites a nm². It assumes a free way to where the path begins, which may be a ready hole in the layer, so the real chance may be orders of magnitude lower.", "collisions_per_site_and_s_at_10_Pa": [9400.0, 8600.0, 7900.0], "log10_chance_per_collision_if_the_way_in_is_free": {"rev-vdW-DF2": [-8.9, -8.0, -7.4], "r²SCAN+rVV10": [-8.1, -7.4, -6.8], "optB88-vdW": [-8.4, -7.6, -7.0], "RPBE": [-22.5, -19.2, -16.9], "range": [14.4, 11.8, 10.1], "range_without_RPBE": [0.8, 0.6, 0.6]}}}, "in_rev-vdW-DF2": {"apart": {"(CH3)3CNH2*": "N to 1 Mo"}, "along_the_path": {"before": {"eV_against_the_top_on_the_structures_mesh": -1.11, "parting_N14–H16_Å": 1.03, "bonded": "N to 1 Mo"}, "top": {"eV_against_the_top_on_the_structures_mesh": 0.0, "parting_N14–H16_Å": 1.54, "bonded": "N to 1 Mo; H to 2 Mo"}, "after": {"eV_against_the_top_on_the_structures_mesh": -0.86, "parting_N14–H16_Å": 2.83, "bonded": "N to 2 Mo; H to 1 Mo; H to 3 Mo"}}, "at_the_top": {"bonds_to_the_slab_Å": {"N14–Mo(s)": [2.25], "H16–Mo(s)": [1.93, 2.06]}, "own_bonds_Å": {"C1–C5": 1.54, "C5–C6": 1.54, "C5–C10": 1.54, "C5–N14": 1.48}, "bader_charge_e": -0.49, "bader_charges_e": {"C1": 0.02, "C5": 0.37, "C6": 0.02, "C10": 0.01, "N14": -1.02}, "work_function_eV": {"the_layer_alone": 2.9, "with_it": 2.85}, "wavenumbers_cm-1": "1107i 52 74 81 135 158 189 217 270 291 353 368 437 451 494 593 739 878 884 896 917 926 1004 1007 1160 1173 1181 1277 1335 1339 1347 1371 1418 1421 1429 1443 1446 1457 2921 2923 2930 2988 2990 2996 3000 3002 3004 3426", "to_the_nearest_spectators_Å": ["H13–H(l) 1.83", "H15–N(l) 2.19", "H7–H(l) 2.29"], "structure_Å": "C1 0.00 0.00 4.67; H2 -1.08 -0.04 4.47; H3 0.14 0.34 5.71; H4 0.41 -1.02 4.59; C5 0.70 0.94 3.68; C6 0.06 2.34 3.82; H7 0.53 3.07 3.14; H8 -1.01 2.29 3.56; H9 0.16 2.72 4.85; C10 2.19 1.01 4.08; H11 2.30 1.47 5.08; H12 2.62 -0.01 4.13; H13 2.80 1.59 3.38; N14 0.52 0.37 2.33; H15 -0.23 -0.32 2.37; H16 -0.29 1.27 1.38; Mo(s) 1.11 0.67 0.18; Mo(s) -1.70 0.89 -0.07; H(l) 2.06 2.53 2.00; N(l) -2.04 -0.71 1.20; H(l) 1.08 4.96 1.98"}}, "notes": ["In RPBE the reactant lies above the free molecule at this structure, so barriers and rates from that state mean little there."], "run_times": ["a search for a fragment's layers with the learned potential PET-MAD (100 atoms): 1,037 s on 16 vCPUs (AMD EPYC).", "anneals by molecular dynamics, and relaxations with a learned potential, and not DFT (88 atoms): 86 s on one shared H100.", "relaxations with a learned potential, and not DFT (88 atoms): 1 s on one shared H100.", "rev-vdW-DF2 relaxation of a slab in our DFT code, 5 runs (88 atoms): 40 to 72 s each on 16 vCPUs (AMD EPYC).", "rev-vdW-DF2 single point on a slab in our DFT code, with a search for lower electronic states, 4 runs (88 to 104 atoms): 24 to 454 s each on 16 vCPUs (AMD EPYC, Intel Xeon).", "a search for a fragment's poses with the learned potential PET-MAD (80 atoms): 191 s on 16 vCPUs (AMD EPYC).", "a search for a step's saddles with the learned potential PET-MAD, 2 runs (80 to 104 atoms): 655 to 792 s each on 16 vCPUs (AMD EPYC, Intel Xeon).", "a search for a fragment's poses among spectators with the learned potential PET-MAD (104 atoms): 258 s on 16 vCPUs (AMD EPYC).", "rev-vdW-DF2 search for a saddle and its ends in our DFT code, with the learned potential PET-MAD choosing the steps (104 atoms): 1,386 s on 16 vCPUs (Intel Xeon).", "r²SCAN+rVV10 single point on a slab in our DFT code, with a search for lower electronic states, 2 runs (88 to 104 atoms): 205 to 497 s each on 16 vCPUs (AMD EPYC, Intel Xeon).", "optB88-vdW single point on a slab in our DFT code, with a search for lower electronic states, 2 runs (88 to 104 atoms): 51 to 164 s each on 16 vCPUs (AMD EPYC, Intel Xeon).", "RPBE single point on a slab in our DFT code, with a search for lower electronic states, 2 runs (88 to 104 atoms): 45 to 65 s each on 16 vCPUs (AMD EPYC).", "rev-vdW-DF2 force constants of an adsorbate by finite differences in our DFT code, 3 runs (104 atoms): 652 to 728 s each on 16 vCPUs (AMD EPYC)."]}